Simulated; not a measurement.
{"formula": "Ti3SiO", "space_group": "Cmcm", "property": "phonon-limited electrical resistivity", "method": {"name": "Harmonic phonons and their coupling to the electrons by linear response in r²SCAN, without spin–orbit coupling, and then the Boltzmann equation, whose result our own script scales to the converged plasma energy", "program": "dft", "known_error": "In our tests it gave 0.35 to 1.6 times the measured resistivities of 37 compounds, and typically 0.85 times."}, "notes": ["The mesh of phonons stands for a supercell 12 Å wide. The electrons' smearing of 0.4 eV, with which the phonons were calculated, can hide a weak charge-density wave. For the sums over the Fermi surface, the phonons and their coupling were interpolated onto a much denser mesh.", "The resistivity that is given without an axis is the inverse of the conductivity's mean over directions, the mean free path is a mean too, and the plasma energy a root mean square.", "In our tests on 20 superconductors, λ in r²SCAN was typically 1.5 times the value inferred from experiment."], "caution": "Some of these results are doubtful; see the notes after them.", "values": {"resistivity_300K_microohm_cm": 30, "resistivity_by_axis_300K_microohm_cm": {"a": 28, "b": 57, "c": 22}, "resistivity_rise_300K_percent_per_K": 0.43, "resistivity_77K_microohm_cm": 2.3, "resistivity_of_8nm_wire_along_best_of_three_axes_300K_microohm_cm": 36, "current_weighted_mean_free_path_300K_nm": 7.1, "drude_lifetime_300K_fs": 17, "electronic_thermal_conductivity_by_wiedemann_franz_300K_W_per_m_K": 24, "plasma_energy_eV": 3.1, "plasma_energy_by_axis_eV": {"a": 3.2, "b": 2.2, "c": 3.6}, "root_mean_square_fermi_speed_1e6_m_per_s": 0.36, "states_of_both_spins_at_fermi_level_per_eV_per_atom": 0.36, "electron_phonon_coupling_lambda": 0.26, "transport_electron_phonon_coupling": 0.27, "phonon_energy_below_which_half_of_the_transport_coupling_lies_meV": 30, "phonon_energy_below_which_half_of_the_resistivity_at_77K_lies_meV": 23}, "structure": {"cell": {"a": 3.15, "b": 10.365, "c": 7.94}, "sites": [["Ti", "4c", 0, 0.05, 0.25], ["Ti", "8f", 0, 0.3618, 0.0512], ["Si", "4c", 0, 0.7412, 0.25], ["O", "4a", 0, 0, 0]], "relaxed_in": "r²SCAN", "starting_structure": "a calculated one from the Alexandria database"}, "ground_state": {"method": "r²SCAN", "program": "dft", "energy_above_hull_meV_per_atom": 0, "magnetic_order": "none"}, "notes_on_the_results": {"notes": ["The density of states is averaged over much less than 0.1 eV, and a mean over that range differs from it.", "In μΩ cm, the resistivity is 1207 times the transport coupling, λ_tr, over the square of the plasma energy in eV, times 0.86 for how fully 300 K excites the phonons, and times 1.01 for the rest: the current favours the states that scatter least, and the bands change within kT of the Fermi level. The rise with temperature and the value at 77 K are by Ziman's formula, which at 77 K lay 10 to 80% above the full Boltzmann equation in our tests.", "The wire is a square one along c, the best of three directions at right angles, whose walls scatter every electron diffusely. Wires in other directions may differ: in our two tests on cubic metals, they gave up to 7% more in NiAl, and about twice as much in ReO₃.", "The mean free path isn't scaled to the converged plasma energy, and its convergence with the mesh for the Fermi surface wasn't checked. With an eighth of the points on the mesh for the Fermi surface, the resistivity comes out 1% lower, and changes by up to 2% along single directions, and the wire's differs by 1%. The full mesh's density of states is within 3% of the converged one. The phonons' own mesh wasn't refined. At q = (0, 0, 0.5), q = (0, 1, 0.5) and q = (0.5, 0.5, 0) in the reciprocal axes of the cell that is given, where a distortion would double the primitive cell, the phonons are merely interpolated, so an instability there could be missed."]}, "run_times": {"this_property": ["r²SCAN single point, 2 runs (10 atoms): 5 s (80 k-points) and 12 s (800 k-points) on 4 vCPUs (Intel Xeon 6975P-C).", "r²SCAN relaxation (10 atoms, 288 k-points, 2 steps): 20 s on 4 vCPUs (Intel Xeon Platinum 8175M).", "r²SCAN DFPT electron–phonon coupling with its ground state, Boltzmann resistivity and Eliashberg equations (10 atoms, 324 k-points, 12-point q-mesh, 6,144-point fine k- and q-mesh): 3.3 h on 60 vCPUs (Intel Xeon).", "Together these used 198 vCPU-hours."]}}